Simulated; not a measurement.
{"formula": "PdSnTe4", "space_group": "P2/m", "property": "orbital make-up of the electronic states", "method": {"name": "r²SCAN+rVV10, with Löwdin's projections of the states", "program": "our DFT code", "known_error": "In our tests on 61 crystals, our DFT code and VASP agreed within 0.05 eV on a centre and 1 point on a share nine times in ten, but another choice of orbitals often changes a share by 10 to 60% of itself, and typically moves a centre by 0.1 eV, or by 0.3 for an early metal's d and 0.7 for a metal's p."}, "notes": ["Our DFT code projects the states on free atoms' orbitals, made orthogonal by Löwdin's method, and our own script averages over energy, so counts and shares are approximate.", "A shell's centre is the mean energy of the middle 80% of its filled states, over all its element's atoms, and its marks are the means around their 10% and 90% points. Its count includes its share of the bonds, so a formally empty shell has one too.", "Energies are from the Fermi level, and states are counted down to −12 eV, or −17 for Sn 5s, Sn 5p, Te 5s and Te 5p. A shell may have gaps between its marks, so its centre is a mean and needn't be a level. Weight in a distant band can pull a mark far out, and the centre too.", "Densities of states are of both spins, and are converged to about 5%, except beside narrow peaks and in dips. Those at the Fermi level are averaged over about 0.1 eV, so beside a steep edge they take in its tail.", "The rest of the states lies in shells that aren't named, such as most elements' outer s, or in no orbital, as between the atoms. Most metals' empty p shells aren't projected on, so their neighbours' counts and shares take in part of that weight.", "These states are calculated without spin–orbit coupling, which would split Sn 5p and Te 5p."], "values": {"filled_shells": {"Pd 4d": {"electrons_per_atom": 9.1, "centre_eV": -3.74, "lower_mark_eV": -5.1, "upper_mark_eV": -2.3}, "Sn 5s": {"electrons_per_atom": 1.5, "centre_eV": -7.44, "lower_mark_eV": -12.0, "upper_mark_eV": -2.7}, "Sn 5p": {"electrons_per_atom": 2.3, "centre_eV": null, "lower_mark_eV": null, "upper_mark_eV": -1.4}, "Te 5s": {"electrons_per_atom": 1.9, "centre_eV": -11.51, "lower_mark_eV": -12.8, "upper_mark_eV": -6.6}, "Te 5p": {"electrons_per_atom": 4.1, "centre_eV": -3.2, "lower_mark_eV": -6.0, "upper_mark_eV": -0.8}}, "states_at_the_fermi_level_per_eV_per_atom": 0.42, "mean_states_per_eV_per_atom_in_ranges_from_the_fermi_level": {"−1.5 to 0 eV": 0.51, "−0.3 to 0 eV": 0.38, "0 to 0.3 eV": 0.47, "0 to 1.5 eV": 0.56}, "shares_at_the_fermi_level_percent": {"Te 5p": 70, "Pd 4d": 13, "Sn 5p": 5, "Sn 5s": 5, "Te 5s": 4, "the rest": 3}, "states_at_the_fermi_level_per_eV_per_atom_of_its_element": {"Pd 4d": 0.32, "Sn 5s": 0.13, "Sn 5p": 0.13, "Te 5s": 0.027, "Te 5p": 0.44}}, "structure": {"cell": {"a": 5.469, "b": 4.167, "c": 7.209, "beta": 89.47}, "sites": [["Pd", "1a", 0, 0, 0], ["Sn", "1f", 0, 0.5, 0.5], ["Te", "2m", 0.2979, 0, 0.6892], ["Te", "2n", 0.2654, 0.5, 0.1424]], "relaxed_in": "r²SCAN+rVV10", "starting_structure": "a calculated one from the Alexandria database"}, "ground_state": {"method": "r²SCAN+rVV10", "program": "our DFT code", "energy_above_hull_meV_per_atom": 23, "magnetic_order": "none"}, "notes_on_the_results": {"notes": ["Part of Sn 5p lies far down, among the s bands, which pull its lower mark down to −11.9 eV, and can pull its centre too, which comes out at −4.60 eV, so neither is given as a value.", "Within 1.5 eV of the Fermi level the density of states, per eV and atom and averaged over about 0.1 eV, is highest (0.71) at −1.15 eV. Within 1.5 eV of the Fermi level it is lowest (0.37) at −0.20 eV."]}, "run_times": {"this_property": ["Our DFT code, r²SCAN+rVV10 single point with density of states (6 atoms, 315 k-points, 1,728-point k-mesh for the density of states): 24 s on 16 vCPUs (AMD EPYC)."]}}